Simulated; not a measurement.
{"series": "Loss of CO from MCp(CO)(thf) as a neutral molecule, in the gas", "what_changes": "the central atom, M", "about": "These values are gathered from the members' own records, and the series may have further members that aren't given here. A pair of members is compared in the methods that have both. The methods disagree on it if two put it in opposite orders, each by more than any stated margin, and it's otherwise too close to tell if one is within that margin. Signs are counted likewise. A percentage is null where the mean size is within the margin. Agreement between methods doesn't show that they're right.", "quantities": [{"quantity": "the reaction's enthalpy at 298 K, in kJ/mol", "methods_and_checks": ["Single points, in Gaussian bases, on PBE0-D3(BJ) structures, with shared vibrational and spin–orbit terms. CCSD(T) is in a triple-zeta basis, with MP2's correction to quadruple zeta. A member may never have been made. The check that follows covers only the members that are marked as within it. On 25 measured binding enthalpies of neutral ligands (mostly CO on transition metals, and amines and ethers on group 13), ωB97M-V is off by a mean of 13 kJ/mol (12%), and misses the marks that were set beforehand."], "members": [{"member": "CoCp(CO)(thf)", "note": "It's within the check. Without the double hybrid the functionals' values of the reaction energy still span 63 kJ/mol, and no CCSD(T) decides between them. The methods disagree on the spin of CoCp(CO)(thf): the broken-symmetry singlet (a mixture of spins, with ⟨S²⟩ = 0.33 in ωB97M-V) is lower in ωB97M(2). Every value is for the triplet.", "ωB97M-V": 116.1, "PBE0-D3(BJ)": 144.9, "r²SCAN-D4": 179.5, "ωB97M(2)": 144.7}, {"member": "RhCp(CO)(thf)", "note": "ωB97M-V's reaction energy is 27 kJ/mol below CCSD(T)'s 223 (both electronic), so the main value is unsure.", "ωB97M-V": 187.0, "PBE0-D3(BJ)": 218.0, "r²SCAN-D4": 242.0, "ωB97M(2)": 227.2, "CCSD(T)": 214.0}, {"member": "IrCp(CO)(thf)", "ωB97M-V": 258.7, "PBE0-D3(BJ)": 289.8, "r²SCAN-D4": 300.2, "ωB97M(2)": 287.0, "CCSD(T)": 273.6}], "agreement": {"margin": 4.0, "all methods": {"on_each_member's_sign": {"agree": 3, "disagree": 0}, "on_each_pair's_order": {"agree": 3, "disagree": 0}}, "PBE0-D3(BJ) against ωB97M-V": {"on_each_member's_sign": {"agree": 3, "disagree": 0}, "on_each_pair's_order": {"agree": 3, "disagree": 0}, "mean_difference": 30.3, "mean_absolute_difference_as_percent_of_the_mean_size": 16.2, "mean_absolute_difference_in_changes_between_members_as_percent_of_their_mean_size": 1.6}, "r²SCAN-D4 against ωB97M-V": {"on_each_member's_sign": {"agree": 3, "disagree": 0}, "on_each_pair's_order": {"agree": 3, "disagree": 0}, "mean_difference": 53.3, "mean_absolute_difference_as_percent_of_the_mean_size": 28.5, "mean_absolute_difference_in_changes_between_members_as_percent_of_their_mean_size": 15.4}, "ωB97M(2) against ωB97M-V": {"on_each_member's_sign": {"agree": 3, "disagree": 0}, "on_each_pair's_order": {"agree": 3, "disagree": 0}, "mean_difference": 32.4, "mean_absolute_difference_as_percent_of_the_mean_size": 17.3, "mean_absolute_difference_in_changes_between_members_as_percent_of_their_mean_size": 8.3}, "CCSD(T) against ωB97M-V": {"on_each_member's_sign": {"agree": 2, "disagree": 0}, "on_each_pair's_order": {"agree": 1, "disagree": 0}, "mean_difference": 21.0, "mean_absolute_difference_as_percent_of_the_mean_size": 9.4, "mean_absolute_difference_in_changes_between_members_as_percent_of_their_mean_size": 16.9}}}, {"quantity": "the length of the bond that breaks, in Å", "methods_and_checks": ["Relaxed in PBE0-D3(BJ), in the DFT code. On 33 measured gas-phase bond lengths, PBE0-D3(BJ) is off by a mean of 0.009 Å (0.5%), and passes the marks that were set beforehand."], "members": [{"member": "CoCp(CO)(thf)", "PBE0-D3(BJ)": 1.78}, {"member": "RhCp(CO)(thf)", "PBE0-D3(BJ)": 1.81}, {"member": "IrCp(CO)(thf)", "PBE0-D3(BJ)": 1.806}]}]}